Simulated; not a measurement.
{"formula": "YNiIr2B2", "space_group": "Cmmm", "property": "relaxed structure and formation energy", "method": {"name": "r²SCAN", "program": "our DFT code", "known_error": "On alloys and other crystals with few anions or none in our tests, it missed measured formation enthalpies by 0.05 eV per atom and volumes by 1.5% on average. Its competing phases and elements may have used any of our builds. Put on one zero, their energies agreed within 0.13 meV per atom in nine of ten, but about one magnetic run in fifty ended in another state."}, "notes": ["A learned potential took the relaxation's first steps, and DFT finished it. No distortion of lower symmetry was looked for, except any that an order of spins or orbitals brings, so the crystal may be unstable against one.", "The values with spin–orbit coupling rest on a further run, with no atom moved. All the others leave it out. In our tests on six compounds, our DFT code and VASP differed by 0.01 eV per atom on average in the coupling's effect on the formation energy.", "The hull is built from a list of measured and predicted phases of these elements, in the same method. Most of those were relaxed by a learned potential and then loosely by DFT, which in a few left the potential's cell as it was.", "In our tests the cohesive energies of 22 transition metals missed by 0.4 eV per atom on average, and a compound carries its elements' errors in proportion.", "The states at the Fermi level are averaged over about 0.1 eV.", "Our list of phases has no other structure of this formula, so none was compared."], "structure": {"cell": {"a": 5.409, "b": 8.78, "c": 3.177}, "sites": [["Y", "2a", 0, 0, 0], ["Ni", "2c", 0.5, 0, 0.5], ["Ir", "4f", 0.25, 0.25, 0.5], ["B", "4i", 0, 0.3417, 0]], "relaxed_in": "r²SCAN", "before_relaxation": {"source": "a calculated one, made by putting other elements into a structure from the Materials Project or the Crystallography Open Database and relaxing it with the learned potential PET-OMat", "space_group": "Cmmm", "cell": {"a": 5.402, "b": 8.8, "c": 3.221}, "sites": [["Y", "2a", 0, 0, 0], ["Ni", "2c", 0.5, 0, 0.5], ["Ir", "4f", 0.25, 0.25, 0.5], ["B", "4i", 0, 0.34, 0]]}}, "values": {"formation_energy_eV_per_atom": -0.699, "energy_above_hull_meV_per_atom": 27, "cohesive_energy_eV_per_atom": 6.6, "band_gap_eV": 0.0, "states_at_fermi_level_per_eV_per_atom": 0.3, "unenhanced_sommerfeld_coefficient_mJ_per_K2_per_mol_of_atoms": 0.71, "density_g_per_cm3": 12.19, "volume_Å3_per_atom": 12.57, "magnetic_order": "none", "formation_energy_with_spin_orbit_eV_per_atom": -0.688, "band_gap_with_spin_orbit_eV": 0.0, "states_at_fermi_level_with_spin_orbit_per_eV_per_atom": 0.31, "dimensions_of_bonding": 3, "is_polar": false, "nearest_neighbours_Å": {"Ni–B": 2.11, "Ir–B": 2.24, "Y–B": 3.0}, "neighbours": {"Y": "6 B (2 at 3.00 and 4 at 3.04 Å), 8 Ir at 3.03 Å, 4 Ni at 3.14 Å and 2 Y at 3.18 Å", "Ni": "4 B at 2.11 Å, 4 Ir at 2.58 Å and 4 Y at 3.14 Å", "Ir": "4 B at 2.24 Å, 2 Ni at 2.58 Å, 2 Ir at 2.70 Å and 4 Y at 3.03 Å", "B": "2 Ni at 2.11 Å, 4 Ir at 2.24 Å and 3 Y (1 at 3.00 and 2 at 3.04 Å) [BNi₂Ir₄Y₃ tricapped trigonal prism]"}, "shortest_distances_of_other_pairs_Å": {"Ni–Ni": 3.18}, "lowest_mixture_of_other_formulas": [{"formula": "Y2Ir5B4", "space_group": "Fmmm", "share_of_atoms": 0.655, "formation_energy_eV_per_atom": -0.825, "structure_is_from": "OQMD"}, {"formula": "YNi4B", "space_group": "P6/mmm", "share_of_atoms": 0.143, "formation_energy_eV_per_atom": -0.464, "structure_is_from": "the Materials Project"}, {"formula": "YNi12B6", "space_group": "R-3m", "share_of_atoms": 0.113, "formation_energy_eV_per_atom": -0.398, "structure_is_from": "the Materials Project"}, {"formula": "YIr2B2", "space_group": "Fddd", "share_of_atoms": 0.089, "formation_energy_eV_per_atom": -0.841, "structure_is_from": "the Materials Project"}], "energy_above_that_mixture_meV_per_atom": 27}, "notes_on_the_results": {"notes": ["The formation energy is relative to hcp Y (ferromagnetic in r²SCAN, unlike the real metal; the moments lower that metal by about 40 meV per Y atom), ferromagnetic fcc Ni, fcc Ir and α-rhombohedral B.", "No lower state came from starting with parallel spins."]}, "run_times": {"relaxation_and_ground_state": ["Our DFT code, r²SCAN single point, 5 runs (6 atoms): from 6 s (420 k-points, light settings) to 13 s (1,152 k-points) on 4 vCPUs (AMD EPYC), summing to 51 s.", "Our DFT code, r²SCAN relaxation (6 atoms, 480 k-points, 6 steps): 18 s on 4 vCPUs (AMD EPYC).", "Our DFT code, r²SCAN relaxation (6 atoms, 1,152 k-points, 5 steps): 13 s on 16 vCPUs (AMD EPYC).", "Our DFT code, r²SCAN single point with band energies (6 atoms, 648 k-points, bands at 443 k-points): 7 s on 16 vCPUs (AMD EPYC).", "Our DFT code, r²SCAN single point with density of states (6 atoms, 324 k-points, 2,592-point k-mesh for the density of states): 13 s on 4 vCPUs (AMD EPYC).", "Our DFT code, r²SCAN+SOC single point with density of states (6 atoms, 324 k-points, 2,592-point k-mesh for the density of states): 20 s on 16 vCPUs (AMD EPYC).", "Together these used 16 vCPU-minutes."]}}